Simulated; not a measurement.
{"formula": "LaAuGe", "space_group": "P6_3mc", "property": "orbital make-up of the electronic states", "method": {"name": "r²SCAN, with Löwdin's projections of the states", "program": "our DFT code", "known_error": "In our tests on 61 crystals, our DFT code and VASP agreed within 0.05 eV on a centre and 1 point on a share nine times in ten, but another choice of orbitals often changes a share by 10 to 60% of itself, and typically moves a centre by 0.1 eV, or by 0.3 for an early metal's d and 0.7 for a metal's p."}, "notes": ["Our DFT code projects the states on free atoms' orbitals, made orthogonal by Löwdin's method, and our own script averages over energy, so counts and shares are approximate.", "A shell's centre is the mean energy of the middle 80% of its filled states, over all its element's atoms, and its marks are the means around their 10% and 90% points. Its count includes its share of the bonds, so a formally empty shell has one too.", "Energies are from the Fermi level, and states are counted down to −12 eV, or −17 for La 5d, Ge 4s and Ge 4p. A shell may have gaps between its marks, so its centre is a mean and needn't be a level. Weight in a distant band can pull a mark far out, and the centre too.", "Densities of states are of both spins, and are converged to about 5%, except beside narrow peaks and in dips. Those at the Fermi level are averaged over about 0.1 eV, so beside a steep edge they take in its tail.", "The rest of the states lies in shells that aren't named, such as most elements' outer s, or in no orbital, as between the atoms. Most metals' empty p shells aren't projected on, so their neighbours' counts and shares take in part of that weight.", "The d shell of La is wide enough to take in part of the neighbours' states, so its weight in the filled states and at the Fermi level can be too high.", "The f shell of La is empty in the free atom, so its count is mixed in from other states, and its weight in the filled states and at the Fermi level depends much on the projection.", "These states are calculated without spin–orbit coupling, which would split Au 5d."], "values": {"filled_shells": {"La 5d": {"electrons_per_atom": 2.0, "centre_eV": -2.95, "lower_mark_eV": -7.7, "upper_mark_eV": -0.9}, "La 4f": {"electrons_per_atom": 0.2, "centre_eV": -2.1, "lower_mark_eV": -5.7, "upper_mark_eV": -0.6}, "Au 5d": {"electrons_per_atom": 9.5, "centre_eV": -5.35, "lower_mark_eV": -6.1, "upper_mark_eV": -4.2}, "Ge 4s": {"electrons_per_atom": 1.4, "centre_eV": -8.77, "lower_mark_eV": -9.8, "upper_mark_eV": -3.7}, "Ge 4p": {"electrons_per_atom": 3.2, "centre_eV": -2.6, "lower_mark_eV": -6.0, "upper_mark_eV": -0.9}}, "states_at_the_fermi_level_per_eV_per_atom": 0.19, "mean_states_per_eV_per_atom_in_ranges_from_the_fermi_level": {"−1.5 to 0 eV": 0.52, "−0.3 to 0 eV": 0.079, "0 to 0.3 eV": 0.66, "0 to 1.5 eV": 0.55}, "shares_at_the_fermi_level_percent": {"La 5d": 61, "Ge 4p": 15, "La 4f": 5, "Au 5d": 4, "Ge 4s": 1, "the rest": 14}, "states_at_the_fermi_level_per_eV_per_atom_of_its_element": {"La 5d": 0.35, "La 4f": 0.029, "Au 5d": 0.021, "Ge 4s": 0.005, "Ge 4p": 0.087}}, "structure": {"cell": {"a": 4.49, "c": 8.216}, "sites": [["La", "2a", 0, 0, 0], ["Au", "2b", "1/3", "2/3", 0.2389], ["Ge", "2b", "1/3", "2/3", 0.7719]], "relaxed_in": "r²SCAN", "starting_structure": "a measured one from the Crystallography Open Database"}, "ground_state": {"method": "r²SCAN", "program": "our DFT code", "energy_above_hull_meV_per_atom": 0, "magnetic_order": "none"}, "notes_on_the_results": {"notes": ["Within 1.5 eV of the Fermi level the density of states, per eV and atom and averaged over about 0.1 eV, is highest (1.58) at −1.05 eV. It stays above half of that from −1.28 to −0.88 eV. Within 1.5 eV of the Fermi level it is lowest (0.065) at −0.20 eV."]}, "run_times": {"this_property": ["Our DFT code, r²SCAN single point with density of states (6 atoms, 405 k-points, 2,312-point k-mesh for the density of states): 60 s on 4 vCPUs (Intel Xeon)."]}}